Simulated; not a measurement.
{"formula": "NiSn2Te2F2", "space_group": "P-4m2", "property": "Bader charges", "method": {"name": "r²SCAN, with Bader's analysis of the density", "program": "our DFT code", "known_error": "In our tests on over 100 crystals, our DFT code's and VASP's mean charges of an element differed by 0.01 e in the median, and by about 0.3 e at most, in perchlorates, where our DFT code's match a calculation with all the electrons."}, "notes": ["A Bader charge is not an oxidation state: in a salt it's usually smaller, and in an alloy it also counts how the atoms share the space.", "Our own script averages the atoms' charges, and gives any maximum of the density on a bond between two like atoms of a non-metal or metalloid to those atoms.", "Electrons between the atoms, as in an electride, count as an atom's unless the density has a maximum there.", "The values leave out spin–orbit coupling."], "values": {"mean_charges_e": {"Ni": 0.09, "Sn": 1.25, "Te": -0.46, "F": -0.83}, "mean_basin_volumes_Å3": {"Ni": 14.9, "Sn": 20.6, "Te": 32.7, "F": 13.4}}, "structure": {"cell": {"a": 4.012, "c": 9.201}, "sites": [["Ni", "1a", 0, 0, 0], ["Sn", "2g", 0, 0.5, 0.3365], ["Te", "2g", 0, 0.5, 0.8416], ["F", "1c", 0.5, 0.5, 0.5], ["F", "1d", 0, 0, 0.5]], "relaxed_in": "r²SCAN", "starting_structure": "a calculated one from the Open Quantum Materials Database"}, "ground_state": {"method": "r²SCAN", "program": "our DFT code", "energy_above_hull_meV_per_atom": 209, "magnetic_order": "none"}, "run_times": {"this_property": ["Our DFT code, r²SCAN single point with Bader charges (7 atoms, 576 k-points): 23 s on 4 vCPUs (AMD EPYC)."]}}